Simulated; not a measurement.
{"formula": "SrPdWO6", "space_group": "P312", "property": "phonon spectrum", "method": {"name": "harmonic phonons by finite displacements in r²SCAN", "program": "The DFT code for the forces and phonopy 4.13 for the dynamical matrices, with our own scripts for the force constants, their interpolation and the sums", "known_error": "In our tests of r²SCAN on insulators without moments, the highest optical frequency at Γ, without any longitudinal shift, was typically 1.3% from the measured one (91 crystals) and the entropy at 298 K 1.2% (62), with nine in ten within about 6 and 4%, but one soft polar mode was 30% too low. Those tests had phonopy's usual interpolation, and not this one, which hasn't been tested against measurement. It's least sure for the softest sound waves, which it can make too stiff or too soft, and so for the displacements, above all in layers, chains or molecules."}, "notes": ["The force constants are from frozen waves at 4 distinct wavevectors, on a superlattice that is at least 10 Å across.", "The LO–TO splitting is from Born charges and ε∞ found by perturbation theory with r²SCAN.", "The sums over the modes are given whether or not the crystal survives to each temperature, and leave out anharmonicity and thermal expansion.", "An instability between the calculated wavevectors could be missed, as could a weak one to a uniform strain.", "The Debye temperature is that of a Debye spectrum with the same mean frequency, and can lie far from the usual one, which rests on the sound waves.", "The values leave out spin–orbit coupling.", "The remaining notes are on the crystal's structure and ground state.", "In our tests on compounds of Rh, Ir, Pd, Pt or Au with oxygen or a halogen, the gap in r²SCAN was typically 30 to 50% narrower than HSE06's, which may itself be too wide."], "values": {"has_imaginary_modes": false, "highest_frequency_cm-1": 776, "optical_frequencies_at_gamma_cm-1": [92, 123, 123, 153, 188, 188, 242, 253, 253, 318, 322, 322, 480, 480, 510, 533, 533, 554, 586, 586, 586, 611, 611, 774], "frequencies_at_zone_boundary_cm-1": {"L": [35, 64, 110, 115, 117, 133, 166, 181, 192, 228, 235, 278, 280, 291, 330, 473, 517, 526, 540, 544, 573, 578, 597, 601, 640, 643, 774], "M": [51, 76, 90, 106, 127, 136, 157, 182, 209, 230, 237, 269, 278, 281, 330, 473, 513, 524, 538, 555, 566, 573, 591, 613, 626, 679, 774], "A": [58, 58, 85, 106, 106, 142, 174, 174, 182, 249, 253, 253, 305, 328, 328, 487, 487, 516, 535, 535, 587, 590, 590, 600, 600, 640, 772]}, "dispersion_cm-1": {"(ζ, 0, 0)": {"ζ = 0": [0, 0, 0, 92, 123, 131, 153, 188, 198, 242, 253, 266, 318, 322, 326, 480, 510, 531, 533, 554, 576, 586, 586, 596, 611, 698, 774], "ζ = 1/4*": [34, 54, 101, 102, 122, 122, 145, 186, 202, 239, 254, 262, 296, 303, 329, 479, 508, 530, 533, 558, 562, 579, 589, 612, 613, 688, 776], "ζ = 1/2": [51, 76, 90, 106, 127, 136, 157, 182, 209, 230, 237, 269, 278, 281, 330, 473, 513, 524, 538, 555, 566, 573, 591, 613, 626, 679, 774]}, "(ζ, ζ, 0)": {"ζ = 0": [0, 0, 0, 92, 123, 131, 153, 188, 198, 242, 253, 266, 318, 322, 326, 480, 510, 531, 533, 554, 576, 586, 586, 596, 611, 698, 774], "ζ = 1/3*": [74, 76, 104, 110, 112, 136, 165, 187, 200, 233, 252, 261, 284, 296, 312, 493, 503, 506, 542, 554, 568, 577, 596, 599, 640, 667, 771], "ζ = 1/2": [51, 76, 90, 106, 127, 136, 157, 182, 209, 230, 237, 269, 278, 281, 330, 473, 513, 524, 538, 555, 566, 573, 591, 613, 626, 679, 774]}, "(0, 0, ζ)": {"ζ = 0": [0, 0, 0, 123, 123, 133, 174, 188, 188, 250, 253, 253, 318, 322, 322, 480, 480, 513, 533, 533, 586, 586, 586, 611, 611, 640, 774], "ζ = 1/4*": [37, 39, 59, 115, 117, 138, 179, 180, 183, 248, 249, 257, 312, 323, 328, 482, 486, 515, 532, 535, 586, 587, 588, 603, 609, 640, 773], "ζ = 1/2": [58, 58, 85, 106, 106, 142, 174, 174, 182, 249, 253, 253, 305, 328, 328, 487, 487, 516, 535, 535, 587, 590, 590, 600, 600, 640, 772]}}, "density_of_states": {"bin_width_cm-1": 40, "percent_of_modes": [1, 7, 10, 7, 7, 5, 8, 7, 4, 0, 0, 1, 8, 10, 12, 7, 3, 0, 0, 4]}, "mean_frequency_cm-1": 362, "mean_frequency_by_element_cm-1": {"Sr": 124, "Pd": 257, "W": 169, "O": 452}, "debye_temperature_of_the_mean_frequency_K": 695, "widest_gap_cm-1": 141, "branch_groups": [{"branches": 15, "range_cm-1": [0, 332], "kinetic_energy_percent": {"O": 46, "Sr": 20, "W": 18, "Pd": 16}}, {"branches": 11, "range_cm-1": [473, 698], "kinetic_energy_percent": {"O": 93}}, {"branches": 1, "range_cm-1": [770, 776], "kinetic_energy_percent": {"O": 99}}], "zero_point_energy_meV_per_atom": 67.4, "vibrational_free_energy_meV_per_atom": {"50 K": 67, "100 K": 65, "200 K": 55, "298 K": 37, "600 K": -53, "1000 K": -226}, "vibrational_entropy_J_per_K_mol_atoms": {"50 K": 1.9, "100 K": 6.0, "200 K": 13.9, "298 K": 20.6, "600 K": 35.4, "1000 K": 47.5}, "isochoric_heat_capacity_J_per_K_mol_atoms": {"50 K": 3.7, "100 K": 8.3, "200 K": 14.9, "298 K": 18.8, "600 K": 23.0, "1000 K": 24.2}, "isochoric_specific_heat_at_298_K_J_per_g_K": 0.357, "mean_on_site_force_constant_N_per_m": {"Sr": 92, "Pd": 582, "W": 526, "O": 226}, "rms_displacement_along_one_axis_at_298_K_Å": {"Sr": 0.093, "Pd": 0.069, "W": 0.073, "O": 0.094}, "rms_displacement_along_one_axis_at_0_K_Å": {"Sr": 0.042, "Pd": 0.032, "W": 0.03, "O": 0.057}, "rms_displacement_by_axis_at_298_K_Å": {"Sr": {"c": 0.079, "perpendicular to c": 0.1}, "Pd": {"c": 0.079, "perpendicular to c": 0.064}, "W": {"c": 0.085, "perpendicular to c": 0.067}, "O": {"c": 0.101, "perpendicular to c": 0.091}}}, "structure": {"cell": {"a": 5.215, "c": 5.342}, "sites": [["Sr", "1a", 0, 0, 0], ["Pd", "1d", "1/3", "2/3", 0.5], ["W", "1f", "2/3", "1/3", 0.5], ["O", "6l", 0.3824, 0.0112, 0.702]], "relaxed_in": "r²SCAN", "starting_structure": "a calculated one from the Alexandria database"}, "ground_state": {"method": "r²SCAN", "program": "dft", "energy_above_hull_meV_per_atom": 86, "magnetic_order": "none"}, "notes_on_the_results": {"notes": ["For the interpolation, each force constant, apart from the dipoles' part, which is summed by Ewald's method, is shared among its pair's periodic images, with weights that fall as the seventh power of their distance, and the shares are then adjusted to meet Born and Huang's conditions of rotational invariance and zero stress. That leaves the modes at the superlattice's own wavevectors as they were calculated.", "The optical frequencies at Γ are without the shift of the longitudinal modes, which takes none above the highest.", "The zone's boundary is listed only where a wave doubles the cell. The softest mode there has 37% of its kinetic energy on W, 34% on Sr, 17% on O and 13% on Pd, and moves the atoms mostly perpendicular to c. Sr moves furthest.", "The dispersion's lines are in the reciprocal axes of the conventional cell, and run from Γ up to the wave that doubles the primitive cell. A point with * is interpolated, which is least sure for the lowest branches, and can make a real mode imaginary, or an imaginary one real. At ζ = 0 the longitudinal modes have their shift for that direction."]}, "run_times": {"this_property": ["r²SCAN single point, 13 runs (9 atoms, 6×6×6 k-mesh): 15 to 53 s each on 4 vCPUs, summing to 6.3 min.", "r²SCAN single point, 34 runs (18 atoms, 108 k-points): 8 to 16 s each on 16 vCPUs (AMD EPYC), summing to 5.5 min.", "r²SCAN DFPT permittivity and Born charges with their ground state (9 atoms, 5×5×5 k-mesh, further k-points of its own for the field's response): 9 s on 16 vCPUs (AMD EPYC).", "phonopy, phonon spectrum and thermal properties from given force constants (9 atoms): 2 s on 4 vCPUs (Intel Xeon).", "phonopy, phonon spectrum and thermal properties from given force constants (9 atoms): 22 s on 1 vCPU (Intel Xeon).", "phonopy, phonon density of states from given force constants (9 atoms): 10 s on 1 vCPU (Intel Xeon).", "phonopy, phonon dispersion from given force constants (9 atoms): 1 s on 1 vCPU (Intel Xeon).", "Together these used 1.9 vCPU-hours."]}}